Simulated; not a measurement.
{"formula": "Na2S2", "space_group": "P6_3/mmc", "property": "elastic stiffness", "method": {"name": "r²SCAN, from the stresses under strains of about 1% with the atoms relaxed, at 0 K", "program": "dft", "known_error": "In our tests of r²SCAN on semiconductors and insulators without moments, the bulk modulus was typically 6% from the measured one (167 crystals), and the shear modulus 4%, mostly too high (57)."}, "notes": ["The constants are the independent ones, in Voigt's notation, with x along a and y in the plane of a and b.", "The first three moduli are a polycrystal's, as Hill's means of Reuss's and Voigt's bounds, and they give the sound speeds and the Debye temperature. The hydrostatic bulk modulus is a single crystal's, in the limit of zero pressure. The minimum conductivity is Cahill's estimate of what vibrations alone would carry in the same solid fully disordered, at high temperature, and isn't the crystal's.", "An elastically stable crystal can still have unstable vibrations.", "The remaining notes are on the crystal's structure and ground state.", "The gap in r²SCAN is typically 20 to 30% too narrow, by our tests."], "structure": {"cell": {"a": 4.457, "c": 10.214}, "sites": [["Na", "2a", 0, 0, 0], ["Na", "2c", "1/3", "2/3", 0.25], ["S", "4f", "1/3", "2/3", 0.6443]], "relaxed_in": "r²SCAN", "starting_structure": "a calculated one from the Materials Project"}, "values": {"bulk_modulus_GPa": 28.0, "shear_modulus_GPa": 16.8, "young_modulus_GPa": 42.0, "poisson_ratio": 0.25, "elastically_stable": true, "elastic_constants_GPa": {"C11": 57.4, "C12": 25.1, "C13": 9.9, "C33": 51.2, "C44": 14.5}, "density_g_per_cm3": 2.08, "hydrostatic_bulk_modulus_GPa": 27.7, "bulk_modulus_bounds_GPa": [27.7, 28.4], "shear_modulus_bounds_GPa": [16.5, 17.1], "universal_anisotropy_index": 0.23, "bulk_over_shear_modulus": 1.67, "young_moduli_along_x_y_z_GPa": [45.8, 45.8, 48.8], "linear_compressibilities_along_x_y_z_per_TPa": [10.3, 10.3, 15.6], "longitudinal_sound_speed_km_per_s": 4.92, "transverse_sound_speed_km_per_s": 2.84, "mean_sound_speed_km_per_s": 3.15, "debye_temperature_K": 335, "minimum_lattice_thermal_conductivity_W_per_m_K": 0.75}, "measured": ["Measured: density 2.05 g/cm³ (β, Li2O2 type)."], "ground_state": {"method": "r²SCAN", "program": "dft", "energy_above_hull_meV_per_atom": 0, "magnetic_order": "none"}, "run_times": {"this_property": ["r²SCAN relaxation in a fixed cell for the elastic constants, 2 runs (8 atoms, 147 k-points, 3 steps): 8 to 9 s each on 4 vCPUs (AMD EPYC).", "r²SCAN relaxation in a fixed cell for the elastic constants, 2 runs (8 atoms, 147 k-points): 9 s (4 steps) and 10 s (3 steps) on 16 vCPUs (AMD EPYC).", "Together these used 6.2 vCPU-minutes."]}}